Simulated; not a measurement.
{"formula": "Eu6UO12", "space_group": "R-3", "property": "orbital make-up of the electronic states", "method": {"name": "r²SCAN, with Löwdin's projections of the states", "program": "our DFT code", "known_error": "In our tests on 61 crystals, our DFT code and VASP agreed within 0.05 eV on a centre and 1 point on a share nine times in ten, but another choice of orbitals often changes a share by 10 to 60% of itself, and typically moves a centre by 0.1 eV, or by 0.3 for an early metal's d and 0.7 for a metal's p."}, "notes": ["Our DFT code projects the states on free atoms' orbitals, made orthogonal by Löwdin's method, and our own script averages over energy, so counts and shares are approximate.", "A shell's centre is the mean energy of the middle 80% of its filled states, over all its element's atoms, and its marks are the means around their 10% and 90% points. Its count includes its share of the bonds, so a formally empty shell has one too.", "What a shell has below the lowest energy that is counted, as in the 2s bands of N, O and F, is left out, so its count can be short.", "Energies are from the valence-band top, and states are counted down to −12 eV. A shell may have gaps between its marks, so its centre is a mean and needn't be a level. Weight in a distant band can pull a mark far out, and the centre too.", "In reality the 5f states of U are much changed by spin–orbit coupling and by correlation, which are left out, so their figures are only a rough guide.", "The shares of the highest filled and the lowest empty state are means over any states that are degenerate with them. Those within 0.3 eV can differ, since a flatter band nearby can outweigh that state.", "The rest of the states lies in shells that aren't named, such as most elements' outer s, or in no orbital, as between the atoms. Most metals' empty p shells aren't projected on, so their neighbours' counts and shares take in part of that weight.", "The d shells of Eu and U are wide enough to take in part of the neighbours' states, so their weight in the filled states can be too high.", "These states are calculated without spin–orbit coupling, which would split Eu 4f.", "The remaining notes are on the crystal's structure and ground state.", "r²SCAN puts Eu's filled 4f levels too high, which narrows the gap of a compound of divalent Eu or closes it, and its volume can be 5% too small. It also binds trivalent Eu too weakly, by about 0.6 eV for each Eu atom beyond its usual error, in our test against measurement.", "Beside the open 4f shell of trivalent Ce, Eu or Yb, the gap in r²SCAN usually opens at the 4f levels, and was 4 to 8 times too narrow in our tests on five oxides.", "r²SCAN can choose the wrong magnetic order, or give one to a crystal that really has none."], "caution": "The crystal's structure or ground state is in some doubt; see the notes after the results.", "structure": {"cell": {"a": 10.09, "c": 9.611}, "sites": [["Eu", "18f", 0.043, 0.2539, 0.6472], ["U", "3a", 0, 0, 0], ["O", "18f", 0.0317, 0.2235, 0.3998], ["O", "18f", 0.0412, 0.1955, 0.8907]], "relaxed_in": "r²SCAN", "starting_structure": "a guess, made by putting other elements into another crystal's structure, and relaxing or resizing it with learned potentials"}, "values": {"filled_shells": {"Eu 5d": {"electrons_per_atom": 1.1, "centre_eV": -3.01, "lower_mark_eV": -4.2, "upper_mark_eV": -1.7}, "Eu 4f": {"electrons_per_atom": 6.2, "centre_eV": -0.99, "lower_mark_eV": -2.0, "upper_mark_eV": -0.4}, "U 6d": {"electrons_per_atom": 1.7, "centre_eV": -4.18, "lower_mark_eV": -4.6, "upper_mark_eV": -3.0}, "U 5f": {"electrons_per_atom": 2.5, "centre_eV": -2.76, "lower_mark_eV": -3.7, "upper_mark_eV": -1.4}, "O 2p": {"electrons_per_atom": 4.7, "centre_eV": -2.62, "lower_mark_eV": -4.1, "upper_mark_eV": -1.3}}, "shares_within_0.3_eV_of_the_valence_band_top_percent": {"Eu 4f": 71, "O 2p": 24, "Eu 5d": 2, "U 5f": 1, "the rest": 2}, "shares_within_0.3_eV_of_the_conduction_band_bottom_percent": {"Eu 4f": 85, "O 2p": 10, "Eu 5d": 2, "U 5f": 1, "the rest": 2}, "shares_of_the_highest_filled_state_percent": {"Eu 4f": 61, "O 2p": 36, "Eu 5d": 1, "the rest": 2}, "shares_of_the_lowest_empty_state_percent": {"Eu 4f": 91, "O 2p": 5, "Eu 5d": 2, "U 5f": 1, "the rest": 2}, "other_spins_edge_below_the_valence_band_top_eV": 1.15, "other_spins_edge_above_the_conduction_band_bottom_eV": 1.02, "top_and_bottom_have_opposite_spins": false}, "ground_state": {"method": "r²SCAN", "program": "our DFT code", "energy_above_hull_meV_per_atom": 0, "magnetic_order": "ferromagnetic"}, "notes_on_the_results": {"notes": ["The remaining notes are on the crystal's structure and ground state.", "Its Eu has a moment of about 6 μB, which marks it as trivalent, or nearly so. The real trivalent ion has no moment in its ground state, since its orbital moment, which is left out here, cancels its spin. r²SCAN also puts its one empty majority-spin 4f level at or just above the Fermi level, which closes any real gap or makes it far too narrow."]}, "run_times": {"this_property": ["Our DFT code, r²SCAN single point with density of states (19 atoms, 5×5×5 k-mesh, 9×9×9 k-mesh for the density of states, spin-polarised): 73 s on 16 vCPUs (AMD EPYC)."]}}